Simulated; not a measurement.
{"property": "capture of carriers at a defect's level", "host": "rhombohedral LaAlO₃", "formula": "LaAlO3", "space_group": "R-3c", "defect": "Sr on a site of La", "symbol": "Sr_La", "level": "(+1/0)", "series": ["Capture at the levels of Sr_La in rhombohedral LaAlO₃", "Capture at the (+1/0) level of Sr_La in rhombohedral LaAlO₃, alone and with a neighbouring defect", "Capture at the (+1/0) level of defects on a site of La in rhombohedral LaAlO₃", "Capture at the (+1/0) level of Sr on a cation's site, in several hosts"], "method": "Every value is calculated by DFT, and not measured, in our plane-wave PAW DFT code. Each is under its method's name: the screened hybrid HSE06; DD-r²SCAN, which is r²SCAN with a share of 1/ε∞ = 0.226 of unscreened exact exchange; the middle-range hybrid HISS; or plain r²SCAN, whose gap is too narrow. The cell has 160 sites, on r²SCAN's lattice, with one mean-value k-point and smooth cutoffs centred on 510 eV (HSE06 and HISS) and 540 eV (DD-r²SCAN and r²SCAN). Each charge's start came from a search of many sites, shapes and spins in r²SCAN and HSE06, on an earlier build. HSE06 relaxed those starts. To find two states that a downhill path joins, one charge's structure is then given the other charge and relaxed. Each method relaxed both states at those spins, and followed each along the line through the minima, with closed shells kept unpolarised. Lower electronic states were searched for at both minima's structures, and not at the other points. The points take a looser SCF tolerance than the default, which moved a test's energy by under 0.2 meV. Where the carrier leaves its orbital on the defect, the difference of the two curves is extended as a straight line. Levels have Kumagai and Oba's correction (Phys. Rev. B 89, 195205), and count from that method's own band edges. The ions beyond the cell are added, as a second vibration that a point charge displaces, to the relaxation energies, Huang–Rhys factors, light, barriers and cross-sections. Cross-sections follow Alkauskas, Yan and Van de Walle (Phys. Rev. B 90, 075202), on each method's anharmonic curves. All take HSE06's electron–phonon coupling with the bands within 26 meV of the edge, uncorrected for the cell's charge, and a point charge's Sommerfeld factor at HSE06's harmonic mean mass. That analysis is by our own code. There is no spin–orbit coupling, dispersion term, vibrational entropy or narrowing of the gap by vibrations.", "lab_check": {"result": "This kind missed most of the marks that were set before it was compared with measurements. Only its levels passed. The figures are HSE06's, mostly for Si, Ge and GaN, and no gate oxide or silicon nitride was checked.", "levels": "Passed in HSE06 and DD-r²SCAN, and missed in the other two. 55 of 57 were found, and missed by 0.13 eV on average (10% of the gap), and by up to 0.67. DD-r²SCAN's missed by 0.13, HISS's by 0.18 and r²SCAN's by 0.28. Differences within a host missed by 0.14 eV, which is 90% of their mean size, though those over 0.2 eV had the right sign in 93% of pairs. The only three in oxides (Ga₂O₃ and ZnO) were all about 0.4 eV too shallow (34 to 71% of their depth). HSE06's gaps of GaN and AlN are 8% too narrow, and the other hybrids' 5 to 16% too wide. Oxides' gaps may be further off.", "relaxation_energies": "Missed. 20 were too large by 0.17 eV on average (53% of the measured mean), as an offset and not a factor, and the other hybrids' were larger still. In GaN about 0.07 eV of that comes from how the measured ones are defined. Changes within a host were good to 28%, and those over 0.1 eV had the right sign in 96% of pairs. Ten phonon energies were 37% too low, largely as they leave out the ions beyond the cell.", "light": "Missed. All 16 energies were too low, by 0.45 eV on average (17%; DD-r²SCAN's missed by 12% and HISS's by 11%) and by up to 1.3 in ZnO, though changes over 0.2 eV within a host all had the right sign. Ten widths in GaN were within 11% on average, but their order was unreliable.", "cross_sections": "Missed badly. 30 of 44 got a value. The 16 that release under three times their relaxation energy were off by a median factor of 10, and by up to 10⁵. The other 14 were off by a median factor of about 6,000, and by up to 10¹⁰ or more, nearly all too low, as were all 7 at attractive centres.", "barriers": "Missed. The cross-sections' own had a value for only 11, which missed by 0.02 eV on average, or as much as their size. Of the 16 classical barriers on the curves, 8 were under 0.1 eV, and the rest were 0.12 to 2.3 eV. So a high barrier or a small cross-section here doesn't show that the real capture is slow."}, "known_error": "A random sample, of 69 levels of 25 defects, was repeated in HSE06 in a cell about twice as large, at one k-point. In gaps over 2 eV the levels moved by 0.3% of the gap on average, the relaxation energies by 1.5% of their mean and the barriers by 5% of theirs. In narrower gaps those were 1.3%, 7% and 27%, the last mostly in a few cases. Cross-sections typically moved under twofold, but at worst by over 10⁵ (in Ge). By the later, fuller set of those repeats, about one in nine distances between the minima, and one in seven Huang–Rhys factors, moved by 10% or more. Searching 26 crossings in all coordinates changed their barriers by about 20% of their mean, and lowered 5 by over 0.1 eV. In a small cell, VASP's HSE06 repeated 172 sums of the two relaxation energies to 0.3% of their mean in the wider gaps, and to 0.5% in the narrower. In one more it ended in another electronic state, and was 55% higher. A barrier that rests on an extended curve is rough. Searching 61 defects again, with three times the random moves, found a lower state at 7 of their 183 stable charges (4%).", "definitions": "Q is the mass-weighted distance along the straight line from the higher charge's minimum (x = 0) to the lower's (x = 1). A charge's relaxation energy is its energy at the other's structure above its own minimum. Its phonon energy is from the cell's curvature along Q about that minimum, and its Huang–Rhys factor counts the phonons in its relaxation. A barrier on the curves is the least classical energy at which the two states meet, with the carrier at its band's edge. Tunnelling or a crossing off the line can make a real activation energy far lower, and a repulsive centre's field adds to it. Marcus's is (released − λ)²/4λ, for the mean relaxation energy λ, where the two are within twofold. A capture is inverted if it releases more than the final charge's relaxation energy. Light's energies are vertical ones, between the level and that band's edge. They're given where they lie in the gap and both charges keep the carrier on the defect, and don't show that it glows. A width is at half height, for a Gaussian. It takes one vibration along the line for all those in the cell, and so is narrower than they would give wherever soft and stiff ones both take part. A cross-section is for direct capture by many phonons alone, into one final structure, and is the coefficient over √(3kT/m), with the density-of-states mass. It leaves out capture through excited or hydrogen-like states, other vibrations, Auger capture and light, so a real one can be far larger. The carrier is taken to be in its band, though many oxides trap holes by themselves. A host's atom between the sites, with an empty site beside it, has sometimes just swung aside by about 1 Å, with its bonds whole. A small v is a vacancy.", "notes_with_values_in_HSE06_unless_they_name_another_method": ["Some of these results are doubtful; see the notes after them."], "band_gap_eV": {"HSE06": 5.47, "DD-r²SCAN": 6.24, "HISS": 6.16, "r²SCAN": 4.39}, "level_above_valence_band_eV": {"HSE06": 0.12, "DD-r²SCAN": 0.53, "HISS": 0.46}, "distance_between_the_minima_u½Å": {"HSE06": 2.59, "DD-r²SCAN": 2.61, "HISS": 3.0}, "longest_move_of_an_atom_Å": {"HSE06": 0.11, "DD-r²SCAN": 0.1, "HISS": 0.11}, "part_of_each_relaxation_energy_from_ions_beyond_the_cell_eV": 0.33, "states": [{"charge": 1, "net_spin_μB": 2, "structure_in_HSE06": "One Sr lies on a 12-fold site of La, with 12 O at 2.53 to 2.92 Å.", "relaxation_is_a_rough_one_from_an_extended_curve_in": "DD-r²SCAN and HISS", "relaxation_energy_eV": {"DD-r²SCAN": 0.88, "HISS": 1.13}, "phonon_energy_meV": {"DD-r²SCAN": 27, "HISS": 28}, "Huang_Rhys_factor": {"DD-r²SCAN": 24.0, "HISS": 33.0}}, {"charge": 0, "net_spin_μB": 1, "structure_in_HSE06": "One Sr lies on a 12-fold site of La, with 12 O at 2.54 to 2.93 Å.", "relaxation_energy_eV": {"HSE06": 0.93, "DD-r²SCAN": 1.14, "HISS": 1.3}, "phonon_energy_meV": {"DD-r²SCAN": 32, "HISS": 31}, "Huang_Rhys_factor": {"DD-r²SCAN": 30.0, "HISS": 36.0}}], "electron_capture": {"reaction": "Sr_La(+1) + e⁻ → Sr_La(0)", "centre": "attractive", "energy_released_eV": {"HSE06": 5.35, "DD-r²SCAN": 5.72, "HISS": 5.7}, "barrier_rests_on_an_extended_curve_in": "DD-r²SCAN and HISS", "barrier_on_the_curves_eV": {"DD-r²SCAN": "over 2.5", "HISS": "over 2.5"}, "Marcus's_barrier_eV": {"DD-r²SCAN": "over 2.5", "HISS": "over 2.5"}, "emitted_light_eV": {"HSE06": 4.42, "DD-r²SCAN": 4.57, "HISS": 4.4}, "its_width_at_0_K_eV": {"DD-r²SCAN": 0.55, "HISS": 0.56}}, "hole_capture": {"reaction": "Sr_La(0) + h⁺ → Sr_La(+1)", "centre": "neutral", "energy_released_eV": {"HSE06": 0.12, "DD-r²SCAN": 0.53, "HISS": 0.46}, "barrier_rests_on_an_extended_curve_in": "DD-r²SCAN and HISS", "barrier_on_the_curves_eV": {"DD-r²SCAN": 0.04}, "Marcus's_barrier_eV": {"DD-r²SCAN": 0.06, "HISS": 0.12}, "absorbed_light_that_frees_the_carrier_eV": {"HSE06": 1.05, "DD-r²SCAN": 1.67, "HISS": 1.76}}, "agreement_between_methods": {"the_level_lies": {"in the gap's lower half": "HSE06, DD-r²SCAN and HISS"}, "the_lower_barrier_on_the_curves_is": {"the hole's": "DD-r²SCAN and HISS"}, "the_electron's_capture_is": {"inverted": "DD-r²SCAN and HISS"}, "the_hole's_capture_is": {"not inverted": "DD-r²SCAN and HISS"}, "range_of_λ_among_the_hybrids_as_percent_of_its_mean": 18}, "atoms_in_HSE06": {"orbital_that_takes_the_carrier": "By Löwdin's projections at x = 0 and one k-point, which can make like atoms differ, it has 31% on O2 (mostly p), 20% on O3 (mostly p), 7% on O14 (mostly p) and 6% on O13 (mostly p), and 6% on the half of the atoms that is furthest from the defect.", "bonds_and_near_distances_that_change_most_Å_from_+1_to_0": ["La2–O2 2.756 → 2.628", "La4–O14 2.798 → 2.697", "O9–La3 2.604 → 2.506", "La2–O17 2.641 → 2.739", "La1–O16 2.831 → 2.917", "La1–O18 2.607 → 2.693"], "columns": "atom | place at x = 0, in Å from the defect's middle | move to x = 1, in Å | moments at x = 0 and 1, in μB | Bader charges likewise", "nearest_atoms": ["Sr1 | 0.00 0.00 0.00 | -0.04 -0.06 0.03 | 0.01 0.01 | 1.62 1.62", "O1 | -1.24 2.20 0.08 | -0.03 -0.01 -0.03 | 0.00 0.00 | -1.61 -1.61", "O2 | -1.23 -2.28 0.02 | -0.04 0.01 0.06 | 0.53 0.00 | -1.20 -1.61", "O3 | 2.61 -0.03 0.00 | -0.03 0.00 0.01 | 0.51 0.54 | -1.21 -1.19", "O4 | 0.19 1.51 -2.15 | 0.03 0.00 0.00 | 0.00 0.00 | -1.60 -1.60", "O5 | 1.32 0.79 2.15 | 0.02 0.01 0.04 | 0.12 0.10 | -1.53 -1.55", "O6 | -1.44 -0.70 -2.20 | 0.03 -0.01 0.03 | 0.00 0.00 | -1.60 -1.60", "O7 | 1.29 -1.02 -2.17 | 0.02 0.00 -0.03 | 0.00 0.00 | -1.60 -1.60", "O8 | -1.43 0.58 2.27 | 0.02 -0.01 -0.03 | 0.01 0.00 | -1.60 -1.60", "O9 | 0.12 -1.64 2.23 | 0.09 -0.01 0.07 | 0.10 0.00 | -1.55 -1.60", "O10 | -2.79 -0.07 0.04 | -0.07 0.02 -0.01 | 0.04 0.00 | -1.58 -1.60", "O11 | 1.49 2.45 0.04 | -0.02 0.01 0.03 | 0.00 0.00 | -1.59 -1.59", "O12 | 1.50 -2.50 0.09 | -0.03 0.00 -0.04 | 0.03 0.04 | -1.58 -1.59", "Al1 | 0.03 3.04 -1.04 | 0.00 -0.01 0.00 | 0.00 0.00 | 2.59 2.59", "La1 | 0.07 -3.15 -2.19 | -0.06 0.01 0.06 | 0.00 0.00 | 2.20 2.19", "La2 | -2.67 -1.60 2.27 | 0.04 0.00 -0.05 | 0.00 0.00 | 2.20 2.19", "La3 | 2.73 -1.62 2.26 | -0.01 -0.01 0.01 | 0.00 0.00 | 2.20 2.20", "O13 | 3.93 -0.63 -2.07 | 0.02 0.00 0.03 | 0.16 0.14 | -1.48 -1.50", "O14 | -2.44 -3.17 -2.04 | -0.03 0.00 -0.09 | 0.13 0.00 | -1.51 -1.59", "O15 | -0.14 -4.64 0.00 | 0.01 -0.05 0.03 | 0.07 0.00 | -1.55 -1.59", "O16 | 2.90 -3.17 -2.12 | 0.03 0.00 0.00 | 0.00 0.00 | -1.60 -1.60", "La4 | -2.64 -1.59 -4.34 | -0.01 -0.02 0.02 | 0.00 0.00 | 2.20 2.19", "O17 | -3.89 -0.67 4.41 | -0.02 0.01 0.03 | 0.00 0.00 | -1.59 -1.59", "O18 | -1.21 -4.05 -4.28 | -0.03 -0.02 -0.05 | 0.01 0.00 | -1.59 -1.60"]}, "host_crystal": {"primitive_cell_Å": ["-2.6844 1.5498 4.3704", "-2.6844 -1.5498 -4.3704", "0.0000 -3.0997 4.3704"], "supercell_matrix": [[-1, 1, -1], [-1, 1, 3], [3, 1, -1]], "nearest_image_Å": 13.1, "means_over_directions_in_r²SCAN": {"optical_permittivity": 4.42, "static_permittivity": 27.1, "mean_longitudinal_optical_phonon_meV": 78}, "masses_of_one_band_and_valley_in_HSE06": {"electron": {"density_of_states": 0.57, "harmonic_mean": 0.56}, "hole": {"density_of_states": 2.6, "harmonic_mean": 1.6}}}, "notes_on_the_results": {"notes_with_values_in_HSE06_unless_they_name_another_method": ["In HSE06 the two states didn't keep one localised orbital and their own minima along the line, so there are no curves.", "In r²SCAN a carrier spread over the cell on relaxing, so there are no values."]}, "run_times": ["HSE06 relaxation and search for lower electronic states in our DFT code, 3 runs (160 atoms): 35 to 63 s each on one H100.", "HSE06 in our DFT code: both charges' relaxations, the points of both curves, and the searches for lower electronic states (160 atoms): 265 s on one H100.", "HSE06 relaxation of the perfect supercell, and band edges in the primitive cell, in our DFT code (160 atoms): 13 s on one H100.", "HSE06 electron–phonon couplings with the band edges in our DFT code (160 atoms): 116 s on one H100.", "DD-r²SCAN in our DFT code: both charges' relaxations, the points of both curves, and the searches for lower electronic states (160 atoms): 338 s on one H100.", "DD-r²SCAN relaxation of the perfect supercell, and band edges in the primitive cell, in our DFT code (160 atoms): 14 s on one H100.", "HISS in our DFT code: both charges' relaxations, the points of both curves, and the searches for lower electronic states (160 atoms): 380 s on one H100.", "HISS relaxation of the perfect supercell, and band edges in the primitive cell, in our DFT code (160 atoms): 25 s on one H100.", "r²SCAN in our DFT code: both charges' relaxations, the points of both curves, and the searches for lower electronic states (160 atoms): 1,159 s on 32 vCPUs (AMD EPYC 9755).", "r²SCAN relaxation of the perfect supercell, and band edges in the primitive cell, in our DFT code (160 atoms): 40 s on 32 vCPUs (Intel Xeon)."]}